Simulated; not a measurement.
{"formula": "ScPO4", "space_group": "I4_1/amd", "property": "relaxed structure and ground state", "method": {"name": "r²SCAN+D4", "program": "dft", "in_general": "The crystal is relaxed with density functional theory in a plane-wave PAW code, using r²SCAN+D4, with spin. That is r²SCAN, a meta-GGA functional, with the D4 correction for dispersion forces. DFT starts from a learned potential's guess (PET-MAD or PET-OMat) where that lies near the starting structure, and from the starting structure too where the guess goes far. A few collinear magnetic orders are tried wherever a moment survives, and the relaxation keeps the starting symmetry unless such an order lowers it. All this is at 0 K, for perfectly ordered crystals, without zero-point energy, spin–orbit coupling or a Hubbard U. D4 adds an attraction between pairs of atoms, whose strength goes by their elements, their numbers of neighbours and their estimated charges, and a term for triples. For many elements the pairs' strength can change abruptly with the number of neighbours, which put steps of up to 40 meV per atom in the energies of their measured crystals as we scaled the cells. Such steps turned up with Be, Na, Mg, K, Ca, Cr, Mn, Fe, Co, Ni, Rb, Sr, Tc, Ru, Pd, In, Sn, Cs, Ba, Eu, Re, Os, Tl and Pb, though seldom with some of them. Smaller ones, of up to about 7 meV per atom, also turned up with some of the other elements, most often Mo and W."}, "structure": {"origin_choice": 2, "cell": {"a": 6.567, "c": 5.785}, "sites": [["Sc", "4a", 0, 0.75, 0.125], ["P", "4b", 0, 0.25, 0.375], ["O", "16h", 0, 0.0693, 0.2065]], "relaxed_in": "r²SCAN+D4", "starting_structure": "a measured one from the Crystallography Open Database", "before_relaxation": {"space_group": "I4_1/amd", "origin_choice": 2, "cell": {"a": 6.589, "c": 5.806}, "sites": [["Sc", "4a", 0, 0.75, 0.125], ["P", "4b", 0, 0.25, 0.375], ["O", "16h", 0, 0.07, 0.2067]]}}, "values": {"volume_Å3_per_atom": 10.4, "density_g_per_cm3": 3.73, "formation_energy_eV_per_atom": -3.22, "band_gap_eV": 5.24, "least_direct_gap_eV": 5.48, "magnetic_order": "none"}, "measured": ["Measured at an unlisted temperature: a = 6.589 Å and c = 5.806 Å (Bernhard et al., American Mineralogist 83, 625, 1998; COD 9001949). The relaxed volume is 1.0% smaller. In the measured cell, the relaxed fractional coordinates put every atom within 0.01 Å of its measured place."], "notes_on_the_results": {"notes": ["Relaxed ScPO₄: space group I4_1/amd, 12 atoms in the primitive cell, 10.40 Å³ per atom, 3.73 g/cm³", "Neighbours: Sc has 8 O (4 at 2.15 and 4 at 2.26 Å) [distorted ScO₈ triangular dodecahedron]. P has 4 O at 1.54 Å. O has 1 P at 1.54 Å and 2 Sc at 2.15 and 2.26 Å. The shortest Sc–Sc distance is 3.59 Å.", "Formation energy: −3.220 eV per atom, from hcp Sc (space group P6_3/mmc, ferromagnetic in r²SCAN+D4, unlike the real metal; the moments lower it by about 40 meV per atom), black P (space group Cmce; measured enthalpies usually start from red P or else from white P, which lies higher) and O₂ molecules.", "Magnetism: no moments survive from a start with parallel spins.", "Band gap (r²SCAN+D4): 5.24 eV, indirect, from Γ to a point near k = (0.57, 0.43, 0.43). The least direct gap is 5.48 eV, at Γ. Here k is in the reciprocal axes of the conventional cell."]}, "run_times": {"this_calculation": ["r²SCAN+D4 single point, 2 runs (12 atoms): 5 s (72 k-points, spin-polarised) and 6 s (7×7×7 k-mesh) on 4 vCPUs (Intel Xeon).", "r²SCAN+D4 relaxation (12 atoms, 72 k-points, 6 steps): 6 s on 4 vCPUs (Intel Xeon).", "r²SCAN+D4 single point with band energies, 3 runs (12 atoms, 72 k-points): from 4 s (bands at 18 k-points) to 6 s (bands at 60 k-points) on 4 vCPUs (Intel Xeon), summing to 15 s.", "Together these used 2.1 vCPU-minutes."]}}